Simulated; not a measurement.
{"property": "capture of carriers at a defect's level", "host": "wurtzite AlN", "formula": "AlN", "space_group": "P6_3mc", "defect": "Zr on a site of Al next to Zr on a site of Al", "symbol": "Zr_Al–Zr_Al", "level": "(+2/+1)", "series": ["Capture at the levels of Zr_Al–Zr_Al in wurtzite AlN", "Capture at the (+2/+1) level of Zr_Al in wurtzite AlN, alone and with a neighbouring defect"], "method": "Every value is calculated by DFT, and not measured, in our plane-wave PAW DFT code. Each is under its method's name: the screened hybrid HSE06; DD-r²SCAN, which is r²SCAN with a share of 1/ε∞ = 0.236 of unscreened exact exchange; the middle-range hybrid HISS; or plain r²SCAN, whose gap is too narrow. The cell has 160 sites, on r²SCAN's lattice, with one mean-value k-point and smooth cutoffs centred on 480 eV (HSE06 and HISS) and 510 eV (DD-r²SCAN and r²SCAN). Each charge's start came from a search of many sites, shapes and spins in r²SCAN and HSE06, on an earlier build. HSE06 relaxed those starts. To find two states that a downhill path joins, one charge's structure is then given the other charge and relaxed. Each method relaxed both states at those spins, and followed each along the line through the minima, with closed shells kept unpolarised. Lower electronic states were searched for at both minima's structures, and not at the other points. The points take a looser SCF tolerance than the default, which moved a test's energy by under 0.2 meV. Where the carrier leaves its orbital on the defect, the difference of the two curves is extended as a straight line. Levels have Kumagai and Oba's correction (Phys. Rev. B 89, 195205), and count from that method's own band edges. The ions beyond the cell are added, as a second vibration that a point charge displaces, to the relaxation energies, Huang–Rhys factors, light, barriers and cross-sections. Cross-sections follow Alkauskas, Yan and Van de Walle (Phys. Rev. B 90, 075202), on each method's anharmonic curves. All take HSE06's electron–phonon coupling with the bands within 26 meV of the edge, uncorrected for the cell's charge, and a point charge's Sommerfeld factor at HSE06's harmonic mean mass. That analysis is by our own code. There is no spin–orbit coupling, dispersion term, vibrational entropy or narrowing of the gap by vibrations.", "lab_check": {"result": "This kind missed most of the marks that were set before it was compared with measurements. Only its levels passed. The figures are HSE06's, mostly for Si, Ge and GaN, and no gate oxide or silicon nitride was checked.", "levels": "Passed in HSE06 and DD-r²SCAN, and missed in the other two. 55 of 57 were found, and missed by 0.13 eV on average (10% of the gap), and by up to 0.67. DD-r²SCAN's missed by 0.13, HISS's by 0.18 and r²SCAN's by 0.28. Differences within a host missed by 0.14 eV, which is 90% of their mean size, though those over 0.2 eV had the right sign in 93% of pairs. The only three in oxides (Ga₂O₃ and ZnO) were all about 0.4 eV too shallow (34 to 71% of their depth). HSE06's gaps of GaN and AlN are 8% too narrow, and the other hybrids' 5 to 16% too wide. Oxides' gaps may be further off.", "relaxation_energies": "Missed. 20 were too large by 0.17 eV on average (53% of the measured mean), as an offset and not a factor, and the other hybrids' were larger still. In GaN about 0.07 eV of that comes from how the measured ones are defined. Changes within a host were good to 28%, and those over 0.1 eV had the right sign in 96% of pairs. Ten phonon energies were 37% too low, largely as they leave out the ions beyond the cell.", "light": "Missed. All 16 energies were too low, by 0.45 eV on average (17%; DD-r²SCAN's missed by 12% and HISS's by 11%) and by up to 1.3 in ZnO, though changes over 0.2 eV within a host all had the right sign. Ten widths in GaN were within 11% on average, but their order was unreliable.", "cross_sections": "Missed badly. 30 of 44 got a value. The 16 that release under three times their relaxation energy were off by a median factor of 10, and by up to 10⁵. The other 14 were off by a median factor of about 6,000, and by up to 10¹⁰ or more, nearly all too low, as were all 7 at attractive centres.", "barriers": "Missed. The cross-sections' own had a value for only 11, which missed by 0.02 eV on average, or as much as their size. Of the 16 classical barriers on the curves, 8 were under 0.1 eV, and the rest were 0.12 to 2.3 eV. So a high barrier or a small cross-section here doesn't show that the real capture is slow."}, "known_error": "A random sample, of 69 levels of 25 defects, was repeated in HSE06 in a cell about twice as large, at one k-point. In gaps over 2 eV the levels moved by 0.3% of the gap on average, the relaxation energies by 1.5% of their mean and the barriers by 5% of theirs. In narrower gaps those were 1.3%, 7% and 27%, the last mostly in a few cases. Cross-sections typically moved under twofold, but at worst by over 10⁵ (in Ge). By the later, fuller set of those repeats, about one in nine distances between the minima, and one in seven Huang–Rhys factors, moved by 10% or more. Searching 26 crossings in all coordinates changed their barriers by about 20% of their mean, and lowered 5 by over 0.1 eV. In a small cell, VASP's HSE06 repeated 172 sums of the two relaxation energies to 0.3% of their mean in the wider gaps, and to 0.5% in the narrower. In one more it ended in another electronic state, and was 55% higher. A barrier that rests on an extended curve is rough. Searching 61 defects again, with three times the random moves, found a lower state at 7 of their 183 stable charges (4%).", "definitions": "Q is the mass-weighted distance along the straight line from the higher charge's minimum (x = 0) to the lower's (x = 1). A charge's relaxation energy is its energy at the other's structure above its own minimum. Its phonon energy is from the cell's curvature along Q about that minimum, and its Huang–Rhys factor counts the phonons in its relaxation. A barrier on the curves is the least classical energy at which the two states meet, with the carrier at its band's edge. Tunnelling or a crossing off the line can make a real activation energy far lower, and a repulsive centre's field adds to it. Marcus's is (released − λ)²/4λ, for the mean relaxation energy λ, where the two are within twofold. A capture is inverted if it releases more than the final charge's relaxation energy. Light's energies are vertical ones, between the level and that band's edge. They're given where they lie in the gap and both charges keep the carrier on the defect, and don't show that it glows. A width is at half height, for a Gaussian. It takes one vibration along the line for all those in the cell, and so is narrower than they would give wherever soft and stiff ones both take part. A cross-section is for direct capture by many phonons alone, into one final structure, and is the coefficient over √(3kT/m), with the density-of-states mass. It leaves out capture through excited or hydrogen-like states, other vibrations, Auger capture and light, so a real one can be far larger. The carrier is taken to be in its band, though many oxides trap holes by themselves. A host's atom between the sites, with an empty site beside it, has sometimes just swung aside by about 1 Å, with its bonds whole. A small v is a vacancy.", "notes_with_values_in_HSE06_unless_they_name_another_method": ["Some of these results are doubtful; see the notes after them."], "band_gap_eV": {"HSE06": 5.59, "DD-r²SCAN": 6.65, "HISS": 6.62, "r²SCAN": 4.91}, "level_above_valence_band_eV": {"HSE06": 3.41, "DD-r²SCAN": 3.87, "HISS": 3.87, "r²SCAN": 2.84}, "distance_between_the_minima_u½Å": {"HSE06": 1.97, "DD-r²SCAN": 2.01, "HISS": 2.02, "r²SCAN": 1.97}, "longest_move_of_an_atom_Å": {"HSE06": 0.13, "DD-r²SCAN": 0.13, "HISS": 0.13, "r²SCAN": 0.13}, "part_of_each_relaxation_energy_from_ions_beyond_the_cell_eV": 0.2, "states": [{"charge": 2, "net_spin_μB": 0, "structure_in_HSE06": "One Zr lies on a 4-fold site of Al, with 5 N at 2.01 to 2.93 Å. One Zr lies on a 4-fold site of Al, with 5 N at 2.01 to 2.93 Å. Those two atoms are 3.27 Å apart.", "relaxation_energy_eV": {"HSE06": 0.89, "DD-r²SCAN": 0.95, "HISS": 0.97, "r²SCAN": 0.87}, "phonon_energy_meV": {"HSE06": 39, "DD-r²SCAN": 40, "HISS": 40, "r²SCAN": 38}, "Huang_Rhys_factor": {"HSE06": 19.0, "DD-r²SCAN": 21.0, "HISS": 21.0, "r²SCAN": 19.0}}, {"charge": 1, "net_spin_μB": 1, "structure_in_HSE06": "One Zr lies on a 4-fold site of Al, with 4 N at 2.04 to 2.09 Å. One Zr lies on a 4-fold site of Al, with 4 N at 2.04 to 2.10 Å. Those two atoms are 3.06 Å apart.", "relaxation_energy_eV": {"HSE06": 0.82, "DD-r²SCAN": 0.91, "HISS": 0.92, "r²SCAN": 0.82}, "phonon_energy_meV": {"HSE06": 39, "DD-r²SCAN": 40, "HISS": 41, "r²SCAN": 39}, "Huang_Rhys_factor": {"HSE06": 18.0, "DD-r²SCAN": 19.0, "HISS": 19.0, "r²SCAN": 18.0}}], "electron_capture": {"reaction": "Zr_Al–Zr_Al(+2) + e⁻ → Zr_Al–Zr_Al(+1)", "centre": "attractive", "energy_released_eV": {"HSE06": 2.18, "DD-r²SCAN": 2.78, "HISS": 2.75, "r²SCAN": 2.07}, "barrier_on_the_curves_eV": {"HSE06": "not found, as the level stops moving", "DD-r²SCAN": "not found, as the level stops moving", "HISS": "not found, as the level stops moving", "r²SCAN": "not found, as the level stops moving"}, "Marcus's_barrier_eV": {"HSE06": 0.52, "DD-r²SCAN": 0.92, "HISS": 0.86, "r²SCAN": 0.44}, "emitted_light_eV": {"HSE06": 1.36, "DD-r²SCAN": 1.87, "HISS": 1.83, "r²SCAN": 1.25}, "its_width_at_0_K_eV": {"HSE06": 0.47, "DD-r²SCAN": 0.49, "HISS": 0.49, "r²SCAN": 0.47}, "absorbed_light_that_frees_the_carrier_eV": {"HSE06": 3.07, "DD-r²SCAN": 3.73, "HISS": 3.72, "r²SCAN": 2.93}, "no_cross_section": "The curves give none."}, "hole_capture": {"reaction": "Zr_Al–Zr_Al(+1) + h⁺ → Zr_Al–Zr_Al(+2)", "centre": "repulsive", "energy_released_eV": {"HSE06": 3.41, "DD-r²SCAN": 3.87, "HISS": 3.87, "r²SCAN": 2.84}, "barrier_on_the_curves_eV": {"DD-r²SCAN": "over 2.5", "HISS": "over 2.5"}, "Marcus's_barrier_eV": {"HSE06": 1.91, "DD-r²SCAN": 2.33, "HISS": 2.25, "r²SCAN": 1.18}, "emitted_light_eV": {"HSE06": 2.52, "DD-r²SCAN": 2.92, "HISS": 2.89, "r²SCAN": 1.97}, "its_width_at_0_K_eV": {"HSE06": 0.52, "DD-r²SCAN": 0.53, "HISS": 0.54, "r²SCAN": 0.51}, "absorbed_light_that_frees_the_carrier_eV": {"HSE06": 4.23, "DD-r²SCAN": 4.78, "HISS": 4.79, "r²SCAN": 3.66}, "doubts_on_the_cross_section": "In HSE06 the capture releases over three times its relaxation energy, where one vibration gives far too little, and other routes usually take over.", "direct_multiphonon_cross_section_at_300_K_cm²": {"HSE06": "under 1e-24", "DD-r²SCAN": "under 1e-24", "HISS": "under 1e-24", "r²SCAN": "under 1e-24"}, "in_HSE06": {"coupling_eV_per_u½Å": 0.0074, "coupling_taken_at": "Zr_Al–Zr_Al(+2)", "Sommerfeld_factor_at_300_K": 0.0011}}, "agreement_between_methods": {"the_level_lies": {"in the gap's upper half": "HSE06, DD-r²SCAN, HISS and r²SCAN"}, "the_electron's_capture_is": {"inverted": "HSE06, DD-r²SCAN, HISS and r²SCAN"}, "the_hole's_capture_is": {"inverted": "HSE06, DD-r²SCAN, HISS and r²SCAN"}, "range_of_λ_among_the_hybrids_as_percent_of_its_mean": 10}, "atoms_in_HSE06": {"orbital_that_takes_the_carrier": "By Löwdin's projections at x = 0.5 and one k-point, which can make like atoms differ, it has 31% on Zr2 (mostly d), 30% on Zr1 (mostly d), 5% on N1 (mostly p), 5% on N2 (mostly p) and 5% on Al2 (mostly p), and 2% on the half of the atoms that is furthest from the defect.", "bonds_and_near_distances_that_change_most_Å_from_+2_to_+1": ["Zr1–Zr2 3.27 → 3.06", "N2–Zr2 2.009 → 2.096", "N1–Zr1 2.006 → 2.093", "N9–Zr2 2.932 → 3.009", "N8–Zr1 2.929 → 3.004", "Al1–N5 1.919 → 1.866", "N5–Al3 1.894 → 1.849"], "columns": "atom | place at x = 0, in Å from the defect's middle | move to x = 1, in Å | moments at x = 0 and 1, in μB | Bader charges likewise", "nearest_atoms": ["N2 | 0.78 3.34 -0.57 | -0.02 -0.04 0.01 | 0.00 0.03 | -2.24 -2.31", "N3 | 0.91 -2.32 -0.57 | 0.02 -0.04 -0.03 | 0.00 0.02 | -2.26 -2.30", "N4 | 2.46 0.36 -0.57 | 0.05 0.00 -0.03 | 0.00 0.02 | -2.26 -2.30", "N5 | -0.91 0.53 -0.61 | -0.07 0.04 -0.07 | 0.00 0.05 | -2.07 -2.12", "N6 | 0.77 1.35 2.06 | 0.01 0.01 0.06 | 0.00 0.02 | -2.27 -2.30", "N7 | -0.78 -1.35 2.05 | -0.01 -0.01 0.06 | 0.00 0.02 | -2.27 -2.30", "N8 | -0.79 -1.37 -2.93 | 0.01 0.01 -0.03 | 0.00 0.00 | -2.47 -2.48", "N9 | 0.79 1.36 -2.93 | 0.00 -0.01 -0.03 | 0.00 0.00 | -2.47 -2.48", "Al1 | -0.82 0.47 -2.52 | -0.01 0.01 -0.01 | 0.00 0.01 | 2.49 2.49", "Al2 | 2.43 -1.41 0.08 | -0.04 0.02 -0.01 | 0.00 0.05 | 2.49 2.48", "Al3 | -2.43 1.41 0.09 | -0.01 0.00 -0.02 | 0.00 0.01 | 2.48 2.48"]}, "curves_in_HSE06": {"columns": "x | Q in u½Å | the cell's energy in eV above its own minimum, of Zr_Al–Zr_Al(+2) | of Zr_Al–Zr_Al(+1). Brackets mark a point that the curve leaves out, as one charge's electrons are changing their state there or before it, and a dash one that wasn't obtained.", "points": ["-1.90 | -3.75 | 2.606 | –", "-1.41 | -2.77 | 1.405 | –", "-0.93 | -1.82 | 0.604 | (1.804)", "-0.45 | -0.89 | 0.142 | 1.153", "0.00 | 0.00 | 0.000 | 0.624", "0.25 | 0.49 | 0.043 | 0.369", "0.50 | 0.98 | 0.173 | 0.170", "0.75 | 1.48 | 0.387 | 0.044", "1.00 | 1.97 | 0.686 | 0.000", "1.45 | 2.85 | 1.437 | 0.150", "1.90 | 3.73 | 2.449 | 0.608", "2.82 | 5.55 | 5.390 | 2.604"]}, "host_crystal": {"primitive_cell_Å": ["3.1071 0.0000 0.0000", "-1.5536 2.6908 0.0000", "0.0000 0.0000 4.9789"], "supercell_matrix": [[-4, 0, 0], [1, -2, 2], [2, 5, 0]], "nearest_image_Å": 12.4, "means_over_directions_in_r²SCAN": {"optical_permittivity": 4.24, "static_permittivity": 8.23, "mean_longitudinal_optical_phonon_meV": 113}, "masses_of_one_band_and_valley_in_HSE06": {"electron": {"density_of_states": 0.3, "harmonic_mean": 0.3}, "hole": {"density_of_states": 1.6, "harmonic_mean": 0.64}}}, "notes_on_the_results": {"notes_with_values_in_HSE06_unless_they_name_another_method": ["This Zr_Al–Zr_Al(+2) lies 0.05 eV above the lowest that was found at that charge. The level between the two charges' lowest states is at 3.46 eV from the valence band's edge.", "In the search for starts this pair at +2 lay above its separated parts at every Fermi level, so there it isn't bound, and would last only while they can't move.", "In HSE06, DD-r²SCAN, HISS and r²SCAN the level stops moving along the line before it reaches the conduction band. An excited state, which an extended curve may follow, or other motions could still take it there, so this doesn't show that electrons are captured slowly."]}, "run_times": ["HSE06 relaxation and search for lower electronic states in our DFT code, 3 runs (160 atoms): 19 to 26 s each on one H100.", "HSE06 in our DFT code: both charges' relaxations, the points of both curves, and the searches for lower electronic states (160 atoms): 112 s on one H100.", "HSE06 relaxation of the perfect supercell, and band edges in the primitive cell, in our DFT code (160 atoms): 16 s on one H200.", "HSE06 electron–phonon couplings with the band edges in our DFT code (160 atoms): 82 s on one H100.", "DD-r²SCAN in our DFT code: both charges' relaxations, the points of both curves, and the searches for lower electronic states (160 atoms): 176 s on one H100.", "DD-r²SCAN relaxation of the perfect supercell, and band edges in the primitive cell, in our DFT code (160 atoms): 17 s on one H200.", "HISS in our DFT code: both charges' relaxations, the points of both curves, and the searches for lower electronic states (160 atoms): 193 s on one H100.", "HISS relaxation of the perfect supercell, and band edges in the primitive cell, in our DFT code (160 atoms): 34 s on one H200.", "r²SCAN in our DFT code: both charges' relaxations, the points of both curves, and the searches for lower electronic states (160 atoms): 403 s on 32 vCPUs (Intel Xeon 6975P-C).", "r²SCAN relaxation of the perfect supercell, and band edges in the primitive cell, in our DFT code (160 atoms): 12 s on one H200."]}